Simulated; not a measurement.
{"formula": "C10H12F6FeN4O6S2", "space_group": "P-1", "property": "band gap and magnetic moments under pressure", "method": {"name": "r²SCAN+rVV10, from cells of slightly less and more volume with the shape and atoms relaxed, at 0 K", "program": "dft", "known_error": "In our tests of r²SCAN on nine mostly stiff crystals without moments, the gap's dE/d ln V was on average 1.0 eV from the measured one and its dE/dP 7 meV per GPa, though a soft crystal's error per GPa can be many times that, and those tests say nothing of a magnet's slopes."}, "notes": ["Its molecules, chains or layers are only weakly bound to one another, so the modulus, and any slope per GPa, is rough.", "The remaining notes are on the crystal's structure and ground state.", "Without a U, the gap in r²SCAN+rVV10 of a compound with moments on an open d shell can be several times too narrow.", "r²SCAN+rVV10 can choose the wrong magnetic order, or give one to a crystal that really has none."], "caution": "Some of these results are doubtful; see the notes after them.", "values": {"gap_slope_with_pressure_meV_per_GPa": -14.8, "gap_slope_with_log_volume_eV": 0.18, "least_direct_gap_slope_with_log_volume_eV": 0.1, "log_moment_slope_with_log_volume": -0.01, "hydrostatic_bulk_modulus_GPa": 12.0}, "structure": {"cell": {"a": 6.412, "b": 8.257, "c": 8.843, "alpha": 87.36, "beta": 86.99, "gamma": 80.93}, "sites": [["Fe", "1a", 0, 0, 0], ["C", "2i", 0.1085, 0.7345, 0.4396], ["C", "2i", 0.1809, 0.3338, 0.9257], ["C", "2i", 0.2191, 0.4853, 0.8515], ["C", "2i", 0.4117, 0.8439, 0.7937], ["C", "2i", 0.4114, 0.2151, 0.3066], ["O", "2i", 0.1446, 0.9274, 0.2031], ["O", "2i", 0.2769, 0.6333, 0.1809], ["O", "2i", 0.467, 0.8065, 0.3256], ["N", "2i", 0.1436, 0.2144, 0.9863], ["N", "2i", 0.2677, 0.8874, 0.8731], ["H", "2i", 0.0715, 0.5485, 0.8064], ["H", "2i", 0.2728, 0.5626, 0.9336], ["H", "2i", 0.2798, 0.1509, 0.2862], ["H", "2i", 0.3378, 0.4592, 0.7596], ["H", "2i", 0.3646, 0.3471, 0.2857], ["H", "2i", 0.4557, 0.1913, 0.4241], ["S", "2i", 0.2701, 0.778, 0.2683], ["F", "2i", 0.0908, 0.2699, 0.5938], ["F", "2i", 0.1085, 0.8468, 0.5434], ["F", "2i", 0.1893, 0.5877, 0.5012]], "relaxed_in": "r²SCAN+rVV10", "starting_structure": "a measured one from the Crystallography Open Database"}, "ground_state": {"method": "r²SCAN+rVV10", "program": "dft", "energy_above_hull_meV_per_atom": 330, "band_gap_eV": 1.29, "magnetic_order": "ferromagnetic", "kind_of_order_is_decided_in_this_method": false}, "notes_on_the_results": {"notes": ["With 2% less and more volume (steps of 0.02 in ln V), and the shape and atoms relaxed, in the same magnetic order, the pressure changes by +0.26 and −0.22 GPa, which is a bulk modulus of 12.0 GPa. Each 1% of volume changes a by 0.55%, b by 0.32% and c by 0.17%, and the angles too.", "The r²SCAN+rVV10 gap changes by −4 meV when squeezed and by +3 meV when stretched, so dE/d ln V is 0.18 eV and dE/dP is −14.8 meV per GPa.", "The least direct gap changes by −2 meV when squeezed and by +2 meV when stretched, so its dE/d ln V is 0.10 eV and its dE/dP is −8.5 meV per GPa.", "The integral of the spin density's size, which is 0.10 μB per atom, changes by +0.03% when squeezed and by −0.02% when stretched, so d ln m/d ln V is −0.01. The net moment doesn't change.", "A slope of under 1 eV in the volume is within the method's error, so even its sign is unsure.", "The remaining notes are on the crystal's structure and ground state.", "Its volume ends 8% smaller than in the measured structure from which it began. The calculation leaves out thermal and zero-point expansion.", "The magnetic order is undecided, since the lowest states are too close to rank with confidence."]}, "run_times": {"this_property": ["r²SCAN+rVV10 relaxation in a fixed cell, 11 runs (41 atoms, 96 k-points, spin-polarised): from 34 s (1 step) to 1.8 min (8 steps) on 16 vCPUs (AMD EPYC), summing to 15 min.", "r²SCAN+rVV10 single point with band energies, 3 runs (41 atoms, 96 k-points, spin-polarised): from 33 s (bands at 81 k-points) to 49 s (bands at 82 k-points) on 16 vCPUs (AMD EPYC), summing to 2.1 min.", "Together these used 4.5 vCPU-hours."]}}